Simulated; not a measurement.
{"formula": "C15H12Br2N2O3", "space_group": "Cc", "property": "point defect", "of": {"defect": "S on O's site", "site": ["O", "4a", 0.4569, 0.2148, 0.6253]}, "method": {"name": "HSE06 supercell at one k-point, with the atoms held where r²SCAN+rVV10 left them after a search in PBEsol, and corrected for its size", "program": "VASP 6.6.1, with our DFT code for the band gap and the permittivities, and pydefect 0.10.1 for the correction"}, "notes": ["Charges from +2 to −2 were calculated, in a supercell of 136 atoms whose images lie 10.4 Å apart. There, at one mean-value k-point, away from Γ, VASP relaxed 18 defect structures with PBEsol, and then, with r²SCAN+rVV10, the best at each charge that the defect held. A relaxation stops, often at its first step in the second functional, once it is predicted to gain under 4 meV more in the first or 8 meV in the second, and that gain is counted. One that runs out of steps may have up to 50 meV left. The size correction (after Kumagai and Oba) uses a static permittivity of 3.3 to 4.9 by axis. Of three sites it is on the one that is lowest at a charge of 0, by 0.37 and 0.53 eV in PBEsol. Its other charges were started only there, and on another site its levels may differ.", "An electron that might trap itself beside it wasn't sought. Only the nearest neighbours are listed, so longer bonds may be left out.", "The remaining notes are on the crystal's structure and ground state.", "In a crystal of molecules, the gap in r²SCAN+rVV10 was typically 35 to 45% narrower than by G₀W₀ in our tests."], "caution": "Some of these results are doubtful; see the notes after them.", "structure": {"cell": {"a": 10.434, "b": 12.882, "c": 10.793, "beta": 94.83}, "sites": [["C", "4a", 0, 0.0243, 0], ["C", "4a", 0.0058, 0.1066, 0.0832], ["C", "4a", 0.0199, 0.2746, 0.2472], ["C", "4a", 0.1499, 0.3526, 0.8026], ["C", "4a", 0.159, 0.2643, 0.7308], ["C", "4a", 0.1933, 0.3483, 0.928], ["C", "4a", 0.2112, 0.1715, 0.7798], ["C", "4a", 0.2455, 0.2587, 0.981], ["C", "4a", 0.2547, 0.1694, 0.9079], ["C", "4a", 0.3034, 0.0744, 0.9658], ["C", "4a", 0.3543, 0.1817, 0.3686], ["C", "4a", 0.3984, 0.3662, 0.3418], ["C", "4a", 0.4019, 0.2815, 0.4232], ["C", "4a", 0.4452, 0.4626, 0.3792], ["C", "4a", 0.4552, 0.297, 0.5466], ["H", "4a", 0.0137, 0.3508, 0.2901], ["H", "4a", 0.0397, 0.0499, 0.531], ["H", "4a", 0.0529, 0.0959, 0.1754], ["H", "4a", 0.1205, 0.2526, 0.2431], ["H", "4a", 0.1064, 0.4226, 0.7625], ["H", "4a", 0.2531, 0.0299, 0.7626], ["H", "4a", 0.2774, 0.2542, 0.079], ["H", "4a", 0.3309, 0.0746, 0.0657], ["H", "4a", 0.3582, 0.3538, 0.2472], ["H", "4a", 0.3728, 0.1059, 0.5396], ["H", "4a", 0.4383, 0.4732, 0.8143], ["H", "4a", 0.4701, 0.2827, 0.8007], ["O", "4a", 0.2174, 0.0884, 0.7067], ["O", "4a", 0.3208, 0.1724, 0.2569], ["O", "4a", 0.4569, 0.2148, 0.6253], ["N", "4a", 0.3088, 0.0072, 0.397], ["N", "4a", 0.349, 0.0981, 0.4467], ["Br", "4a", 0.0904, 0.2657, 0.5631], ["Br", "4a", 0.1716, 0.4679, 0.027]], "relaxed_in": "r²SCAN+rVV10", "starting_structure": "a measured one from the Crystallography Open Database"}, "values": {"host_band_gap_eV": 3.19, "stable_charges": [0], "transition_levels": []}, "ground_state": {"method": "r²SCAN+rVV10", "program": "our DFT code", "energy_above_hull_meV_per_atom": 325, "magnetic_order": "none"}, "notes_on_the_results": {"notes": ["VASP then ran HSE06 on two of the defect's structures and on the perfect cell, with the atoms held. Those are the states that were stable in r²SCAN or might become so, and the hybrid hasn't tested any other charge. The valence-band top is the perfect cell's highest level, moved by r²SCAN's step from its k-point to the true top, and the gap of 3.2 eV is HSE06's by our DFT code.", "The defect is neutral at every Fermi level, with no level found in the gap. No positive state was found to be stable in the gap (though the crossing (+1/0) lies only 0.08 eV inside the valence band). No negative state was found to be stable in the gap.", "Counting from the valence-band top, the study from r²SCAN+rVV10's energies, in the same gap, has no level in the gap.", "At a charge of 0, it has 2 C at 1.74 to 1.78 Å, where O had 2 C at 1.36 to 1.43 Å, and lies 0.4 Å off the site, and 2 H atoms have moved 0.8 to 0.9 Å off their sites.", "At a charge of +2 at least one starting structure didn't settle, or rearranged the whole cell, and is left out.", "HSE06 often makes so wide a gap too narrow, by a few tenths of an eV or, in the widest, by over 2 eV, so levels may lie further from one edge or both than is given, and one just inside the true gap may be missed.", "The remaining notes are on the crystal's structure and ground state.", "Its volume ends 6% smaller than in the measured structure from which it began. The calculation leaves out thermal and zero-point expansion."], "on_the_method": {"known_error": "This sort of defect wasn't checked systematically, but donors' levels deeper than 0.1 eV were 0.3 eV from measured ones on average, and anion vacancies' 0.5 eV."}}, "run_times": {"this_property": ["Our DFT code, r²SCAN single point, 2 runs (68 atoms): 25 s (18 k-points) and 53 s (63 k-points) on 16 vCPUs (Intel Xeon).", "Our DFT code, r²SCAN single point with band energies, 3 runs (68 atoms): from 22 s (18 k-points, bands at 12 k-points) to 48 s (18 k-points, bands at 52 k-points) on 16 vCPUs (Intel Xeon), summing to 98 s.", "Our DFT code, HSE06 single point with band energies (68 atoms, 18 k-points, bands at 1 k-point): 4.3 min on 32 vCPUs (Intel Xeon).", "Our DFT code, r²SCAN DFPT Γ-point phonons, permittivity and Born charges with their ground state (68 atoms, 30 k-points, further k-points of its own for the field's response): 17 min on 16 vCPUs (Intel Xeon).", "pydefect, finite-size charge corrections, 17 runs: 2 to 5 s each on 4 vCPUs, summing to 50 s.", "Its runs, timed or not, include those on the perfect crystal, and the semilocal search for the defect's structures."]}}